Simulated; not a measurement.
{"formula": "AgCrSnSe3", "space_group": "Cmcm", "property": "effective masses", "method": {"name": "r²SCAN without spin–orbit coupling or phonons, as the bare bands' conductivity masses, averaged over each edge's carriers at 300 K", "program": "The DFT code and BoltzTraP2 26.3.1", "known_error": "We have no test on magnets, whose masses depend strongly on the functional."}, "notes": ["A carrier's mass is the harmonic mean over directions.", "The distance to the next band is the least at one k-point, among the states within 0.1 eV of the edge.", "Spin–orbit coupling on its heavy atoms can change the masses markedly.", "The moments are held in their order, which a real crystal may have lost at 300 K. Another order, even of nearly the same energy, can halve or double a heavy mass.", "The remaining notes are on the crystal's structure and ground state.", "r²SCAN can choose the wrong magnetic order, or give one to a crystal that really has none."], "caution": "Some of these results are doubtful; see the notes after them.", "structure": {"cell": {"a": 3.771, "b": 14.63, "c": 10.288}, "sites": [["Ag", "4c", 0, 0.3225, 0.25], ["Cr", "4a", 0, 0, 0], ["Sn", "4c", 0, 0.6703, 0.25], ["Se", "4c", 0, 0.0372, 0.25], ["Se", "8f", 0, 0.3835, 0.0194]], "relaxed_in": "r²SCAN", "starting_structure": "a calculated one from the Open Quantum Materials Database"}, "values": {"electron_mass_mₑ": 2.0, "electron_masses_by_direction_mₑ": {"along a": 1.6, "along c": 1.8, "along b": 3.3}, "electron_density_of_states_mass_mₑ": 4.2, "effective_density_of_conduction_states_at_300_K_per_cm3": 2.2e+20, "distance_to_the_next_conduction_band_of_its_spin_eV": 0.0, "hole_mass_mₑ": 1.1, "hole_masses_by_direction_mₑ": {"along c": 1.1, "along a": 1.1, "along b": 1.1}, "hole_density_of_states_mass_mₑ": 1.5, "effective_density_of_valence_states_at_300_K_per_cm3": 4.7e+19, "distance_to_the_next_valence_band_of_its_spin_eV": 0.12}, "ground_state": {"method": "r²SCAN", "program": "dft", "energy_above_hull_meV_per_atom": 56, "magnetic_order": "antiferromagnetic"}, "notes_on_the_results": {"notes": ["Two bands of one spin meet at the conduction bottom, to within 5 meV.", "The gap of these bands, 0.59 eV, is well under HSE06's, 0.99, but HSE06 can overstate the gaps of such compounds, so either may be the nearer.", "The real crystal may be a metal, without these band edges.", "The magnetic cell is twice as large as the crystal's primitive cell. That folds the bands, so the next band can be the same one, brought from another wavevector.", "The remaining notes are on the crystal's structure and ground state.", "Without a U, the gap in r²SCAN of a compound with moments on an open d shell can be several times too narrow."]}, "run_times": {"this_property": ["r²SCAN single point with band energies, 7 runs (24 atoms, 216 k-points, spin-polarised): from 57 s (bands at 2 k-points) to 3.6 min (bands at 320 k-points) on 16 vCPUs (AMD EPYC), summing to 16 min.", "BoltzTraP2, band interpolation and Boltzmann transport (24 atoms, 20 bands, 521 irreducible k-points): 15 s on 4 vCPUs (AMD EPYC).", "Together these used 4.3 vCPU-hours."]}}